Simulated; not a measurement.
{"formula": "C30H28S2", "space_group": "P-1", "property": "effective masses", "method": {"name": "r²SCAN+rVV10 without spin–orbit coupling or phonons, as the bare bands' conductivity masses, averaged over each edge's carriers at 300 K", "program": "The DFT code and BoltzTraP2 26.3.1"}, "notes": ["A carrier's mass is the harmonic mean over directions.", "The distance to the next band is the least at one k-point, among the states within 0.1 eV of the edge.", "A density-of-states mass gives the effective density of states at 300 K, and can lie under the conductivity mass where a band isn't parabolic.", "Values are capped at 50 mₑ. A heavier mass is only rough, and the interpolation's noise can make it far too light.", "Coordinates of k are in the reciprocal axes of the conventional cell.", "The remaining notes are on the crystal's structure and ground state.", "In a crystal of molecules, the gap in r²SCAN+rVV10 was typically 35 to 45% narrower than by G₀W₀ in our tests."], "structure": {"cell": {"a": 6.061, "b": 7.58, "c": 12.844, "alpha": 101.76, "beta": 95.16, "gamma": 96.43}, "sites": [["C", "2i", 0.0053, 0.0703, 0.1565], ["C", "2i", 0.0298, 0.6453, 0.724], ["C", "2i", 0.0646, 0.5327, 0.3299], ["C", "2i", 0.092, 0.2475, 0.2063], ["C", "2i", 0.1055, 0.3148, 0.9148], ["C", "2i", 0.1495, 0.6859, 0.3729], ["C", "2i", 0.1618, 0.0208, 0.4136], ["C", "2i", 0.2041, 0.0087, 0.826], ["C", "2i", 0.244, 0.7207, 0.7089], ["C", "2i", 0.2525, 0.8635, 0.4201], ["C", "2i", 0.2935, 0.207, 0.8767], ["C", "2i", 0.3282, 0.8984, 0.7592], ["C", "2i", 0.4089, 0.2978, 0.7959], ["C", "2i", 0.4654, 0.2151, 0.9735], ["C", "2i", 0.4675, 0.9076, 0.4812], ["H", "2i", 0.028, 0.695, 0.1501], ["H", "2i", 0.0006, 0.0301, 0.3734], ["H", "2i", 0.0337, 0.2696, 0.9814], ["H", "2i", 0.1061, 0.991, 0.1045], ["H", "2i", 0.1718, 0.4582, 0.943], ["H", "2i", 0.2569, 0.304, 0.1931], ["H", "2i", 0.2954, 0.2895, 0.7235], ["H", "2i", 0.3418, 0.6396, 0.656], ["H", "2i", 0.3924, 0.1506, 0.0333], ["H", "2i", 0.3916, 0.8526, 0.0503], ["H", "2i", 0.4636, 0.4415, 0.8315], ["H", "2i", 0.4926, 0.9524, 0.7436], ["H", "2i", 0.4432, 0.7631, 0.2271], ["H", "2i", 0.4726, 0.6434, -0.0113], ["S", "2i", 0.3309, 0.2159, 0.4796]], "relaxed_in": "r²SCAN+rVV10", "starting_structure": "a measured one from the Crystallography Open Database"}, "values": {"electron_mass_mₑ": 8.1, "electron_masses_by_direction_mₑ": {"at 4° from the normal to the ac plane": 4.2, "at 13° from the normal to the bc plane": 8.9, "at 11° from c": 43}, "electron_density_of_states_mass_mₑ": 6.7, "effective_density_of_conduction_states_at_300_K_per_cm3": 4.4e+20, "conduction_bottom_at": "zone-boundary point k = (0, 0, 0.5)", "distance_to_the_next_conduction_band_eV": 0.02, "hole_mass_mₑ": 3.2, "hole_masses_by_direction_mₑ": {"at 3° from a": 1.1, "at 4° from b": 23, "at 2° from the normal to the ab plane": "over 50"}, "hole_density_of_states_mass_mₑ": 5.1, "effective_density_of_valence_states_at_300_K_per_cm3": 2.9e+20, "valence_top_at": "zone-boundary point k = (0, 0, 0.5)", "distance_to_the_next_valence_band_eV": 0.59}, "ground_state": {"method": "r²SCAN+rVV10", "program": "dft", "energy_above_hull_meV_per_atom": 185, "magnetic_order": "none"}, "notes_on_the_results": {"notes": ["Holes, whose edge lies at the zone-boundary point k = (0, 0, 0.5): 1.13 mₑ at 3° from a, 23.4 at 4° from b and 780 at 2° from the normal to the ab plane, with a harmonic mean of 3.24. Their density-of-states mass, with all bands and valleys, is 5.07 mₑ. At the edge's own wavevector, the next band lies 0.76 eV lower. Among the states within 0.1 eV of the edge, that vertical distance falls to about 0.59 eV.", "The remaining notes are on the crystal's structure and ground state.", "Its volume ends 5% smaller than in the measured structure from which it began. The calculation leaves out thermal and zero-point expansion."], "on_the_method": {"known_error": "We have no test on crystals of molecules or on bands as narrow as its electrons' and holes', whose masses depend strongly on the functional, and whose real carriers often hop as small polarons."}}, "run_times": {"this_property": ["r²SCAN+rVV10 single point with band energies, 5 runs (60 atoms, 18 k-points): from 13 s (bands at 55 k-points) to 61 s (bands at 320 k-points) on 16 vCPUs (AMD EPYC), summing to 2.9 min.", "BoltzTraP2, band interpolation and Boltzmann transport (60 atoms, 3 bands, 587 irreducible k-points): 5 s on 4 vCPUs (Intel Xeon).", "Together these used 47 vCPU-minutes."]}}